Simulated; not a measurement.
{"formula": "Cu5Si", "space_group": "P4/mmm", "property": "optical response and colour of a metal", "method": {"name": "r²SCAN", "program": "dft", "known_error": "In our tests on 21 metals, its reflectance near 633 nm missed the measured one by 4 percentage points in the median, but by 19 to 28 in copper, TiN and AuAl₂, and in an earlier test by 38 in VN."}, "notes": ["The spectrum is that of independent particles, without local fields or spin–orbit coupling. The free electrons' damping isn't calculated, but taken as 0.1 eV. The transitions between bands are smeared by 0.1 eV, and their lifetimes, which would smooth peaks and dips, are left out.", "A reflectance is a flat surface's at normal incidence, and the colour is that of its mirror reflection in daylight. They and ε are means over polarisations. The film is free-standing and has that mean ε, and the sunlight is AM1.5G. The sphere is far smaller than the wavelength, and a value for a range is a mean over photon energy.", "r²SCAN puts the filled d bands of Cu too high, so any transitions from them begin too low, in a true metal by some tenths of an eV.", "The lowest plasmon is taken as the first energy at which ε₁ rises through zero with an ε₂ under 2, or under 5 if that zero is sharp. The strongest peak of energy loss can lie far higher. Over 8 eV ε₁ often grazes zero, so the plasmon can be many eV wide, and another zero could have counted. Its energy hasn't been tested against measurement."], "caution": "The crystal's structure or ground state is in some doubt; see the notes after the results.", "values": {"unscreened_plasma_energy_of_free_electrons_eV": 7.26, "least_unscreened_plasma_energy_over_polarisations_eV": 6.37, "polarisation_of_plasmon_and_onset": "across c", "lowest_plasmon_eV": 13.56, "interband_onset_eV": null, "reflectance_percent": {"450 nm": 63, "550 nm": 68, "633 nm": 70, "650 nm": 71}, "permittivity_at_633_nm": {"ε1": -15, "ε2": 19}, "interband_ε2": {"0.5 eV": 117, "0.75 eV": 59, "1 eV": 29, "1.25 eV": 23, "1.5 eV": 17, "2 eV": 18, "3 eV": 9.7, "5 eV": 7.7}, "plasmonic_quality_−ε1/ε2_at_633_nm": 0.76, "colour_CIELAB": {"L*": 86, "a*": 0, "b*": 4, "C*": 4}, "sunlight_absorbed_by_an_opaque_piece_percent": 25, "daylight_through_a_10_nm_film_percent": 24, "width_of_hyperbolic_range_eV": 0.0, "absorption_of_a_small_sphere_in_water_um2_per_um3": {"400 to 700 nm": 17, "700 to 1350 nm": 3.2}, "mean_interband_ε2_from_800_to_2500_nm": 44}, "structure": {"cell": {"a": 2.559, "c": 10.72}, "sites": [["Cu", "1a", 0, 0, 0], ["Cu", "2g", 0, 0, 0.3327], ["Cu", "2h", 0.5, 0.5, 0.1631], ["Si", "1d", 0.5, 0.5, 0.5]], "relaxed_in": "r²SCAN", "starting_structure": "a calculated one from the Alexandria database"}, "ground_state": {"method": "r²SCAN", "program": "dft", "energy_above_hull_meV_per_atom": 128, "magnetic_order": "none"}, "notes_on_the_results": {"notes": ["The free electrons' plasma energy is 7.26 eV (7.7 across c and 6.4 along c). The plasmon is given for light polarised across c, where the crystal conducts best. That polarisation's ε₁ first rises through zero at 4.79 eV, but with an ε₂ of 6.9 that is too damped to count as a plasmon. The lowest zero that is sharp, or has little loss, is the plasmon at 13.56 eV.", "Up to 8 eV, the mean ε₂ of the transitions between bands has a local peak of 117 at 0.5 eV. For light polarised across c, the ε₂ of the transitions between bands is already over 1 at 0.3 eV, the lowest energy that is looked at, so no onset is given. A clear window, in which it stays under 1 just above the plasmon, is looked for only where the plasmon lies under 5 eV.", "At 633 nm, depending on the polarisation, it reflects 72% across c and 68% along c, a contrast of 4 points.", "The absorption of a small sphere of it in water has no strong, clear peak between 0.5 and 5 eV, but rises to 65 μm² per μm³ by 5 eV. The sphere's plasmon needs ε₁ near −3.5 and a small ε₂.", "The remaining notes are on the crystal's structure and ground state.", "Another structure of this formula, one from Alexandria in space group P-62m, lies 113 meV per atom below the crystal."]}, "run_times": {"this_property": ["r²SCAN single point with independent-particle optics (6 atoms, 864 k-points, 432-point k-mesh for the optics, 75 bands, k·p interpolation between the k-points): 43 s on 4 vCPUs (AMD EPYC)."]}}